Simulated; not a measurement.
{"formula": "Na2Mn2Fe(PO4)3", "space_group": "C2", "property": "Mössbauer parameters", "of": {"nucleus": "57Fe"}, "method": {"name": "r²SCAN", "program": "dft", "known_error": ""}, "notes": ["The parameters are for atoms at rest. Velocities are for the γ ray of 14.41 keV. They are calculated without the U, on the structure and in the magnetic order that r²SCAN+U gave. The splitting has the sign of eQVzz, for the excited level's tabulated quadrupole moment Q of +160 mb (Stone, IAEA, INDC(NDS)-0833, 2021).", "The isomer shift is against α-iron, at room temperature, from the density at the nucleus by a straight line that is fitted to the measured shifts of 37 sites. It puts iron(III) oxides about 0.1 mm/s too high, and high-spin iron(II) salts as much too low. A negative field opposes the moment. The field isn't given as a value for a crystal with a gap, or with O, S, F, Cl or Br, since in high-spin iron(III) salts the functional gives only about 55% of the measured one, and in high-spin iron(II) salts the orbital and dipolar parts, which are left out, can cancel most of it.", "The gradients are those of the magnetic state, whose order, uneven filling of the orbitals or slight distortion can give a site a gradient or an asymmetry that the structure's symmetry forbids.", "The remaining notes are on the crystal's structure and ground state.", "In our tests on oxides, the gap in r²SCAN with a U missed measured ones by 0.5 eV on average, and was about as often too wide as too narrow.", "r²SCAN+U can choose the wrong magnetic order, or give one to a crystal that really has none."], "structure": {"cell": {"a": 11.999, "b": 12.61, "c": 6.527, "beta": 114.4}, "sites": [["Na", "2a", 0, 0, 0], ["Na", "2b", 0, 0.0463, 0.5], ["Na", "4c", 0, 0.5141, 0.2493], ["Mn", "2a", 0, 0.2832, 0], ["Mn", "2b", 0, 0.7423, 0.5], ["Mn", "4c", 0.2205, 0.1668, 0.8928], ["Fe", "4c", 0.2222, 0.8544, 0.3842], ["P", "2a", 0, 0.7288, 0], ["P", "2b", 0, 0.3023, 0.5], ["P", "4c", 0.2339, 0.9038, 0.8744], ["P", "4c", 0.2354, 0.1205, 0.3794], ["O", "4c", 0.0387, 0.2325, 0.711], ["O", "4c", 0.0487, 0.8019, 0.2135], ["O", "4c", 0.0945, 0.6559, 0.9758], ["O", "4c", 0.102, 0.3782, 0.5033], ["O", "4c", 0.1298, 0.6108, 0.5767], ["O", "4c", 0.1305, 0.4179, 0.0746], ["O", "4c", 0.1549, 0.1699, 0.1488], ["O", "4c", 0.1618, 0.0074, 0.8454], ["O", "4c", 0.1705, 0.8408, 0.6479], ["O", "4c", 0.178, 0.0092, 0.3787], ["O", "4c", 0.2227, 0.8406, 0.0684], ["O", "4c", 0.2251, 0.1913, 0.5649]], "relaxed_in": "r²SCAN+U (U = 1.7 eV on Mn and 2.5 eV on Fe)", "starting_structure": "a calculated one from the Materials Project"}, "values": {"sites": {"Fe": {"isomer_shift_mm_per_s": 0.63, "quadrupole_splitting_mm_per_s": -0.47, "Vzz_1e21_V_per_m2": -2.75, "asymmetry": 0.4, "Vzz_axis": "at 13° to its shortest bond (to O)", "contact_hyperfine_field_T": null, "spin_moment_in_atomic_sphere_μB": 3.88}}}, "ground_state": {"method": "r²SCAN+U", "program": "dft", "energy_above_hull_meV_per_atom": 4, "magnetic_order": "ferrimagnetic"}, "notes_on_the_results": {"notes": ["At Fe the calculation gives a contact hyperfine field of −27.2 T.", "By Löwdin's projections, Fe's d orbitals hold 5.82 electrons, and dxy + dx²−y² − (dxz + dyz)/2 − dz² is +0.04, with z along the axis of Vzz. These counts move charge from anions to cations, so they compare only between sites with like neighbours, and to about 0.03 electron. A positive imbalance makes Vzz more positive, but uneven p orbitals, which aren't counted, often outweigh it."]}, "run_times": {"this_property": ["r²SCAN single point, 2 runs (40 atoms, spin-polarised): 25 s (24 k-points) and 82 s (90 k-points) on 16 vCPUs (Intel Xeon).", "r²SCAN single point with electric field gradients (40 atoms, 90 k-points, spin-polarised): 2.5 min on 16 vCPUs (Intel Xeon).", "r²SCAN single point (40 atoms, 90 k-points, spin-polarised): 2.8 min on 16 vCPUs (Intel Xeon).", "Together these used 1.9 vCPU-hours."]}}